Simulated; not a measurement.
{"formula": "La2Sc2Ge2O", "space_group": "I4/mmm", "property": "magnetic ground state among collinear orders", "method": {"name": "r²SCAN", "program": "dft", "known_error": "On metals with no moment on V to Ni or in an f shell in our tests, it told rightly whether a magnet has a net moment or is an antiferromagnet in 4 of 7, gave moments to 7 of 18 that have no magnetic order, and made weak magnets' moments several times too large. Its competing phases and elements may have used one too. Put on one zero, their energies agreed within 0.13 meV per atom in nine of ten, but about one magnetic run in fifty ended in another state."}, "notes": ["The moments are spins alone, and a site's is that within a sphere whose radius is about 0.4 of its atom's shortest bond.", "The polarisation is averaged over about 0.1 eV.", "r²SCAN can give a metal moments that are too large, or that the real one lacks, and can choose the wrong order."], "caution": "Some of these results are doubtful; see the notes after them.", "structure": {"cell": {"a": 4.327, "c": 16.38}, "sites": [["La", "4e", 0, 0, 0.174], ["Sc", "4c", 0, 0.5, 0], ["Ge", "4e", 0, 0, 0.3798], ["O", "2a", 0, 0, 0]], "relaxed_in": "r²SCAN", "starting_structure": "a calculated one from the Alexandria database"}, "values": {"magnetic_order": "ferromagnetic", "kind_of_order_is_decided_in_this_method": true, "net_moment_μB_per_formula_unit": 1.67, "magnetisation_T": 0.13, "site_moments_μB": {"La": 0.19, "Sc": 0.09, "Ge": -0.03}, "spin_polarisation_at_fermi_level_percent": 44, "list_of_orders": [{"order": "parallel spins", "energy_meV_per_magnetic_atom": 0}, {"order": "spins opposed in all of the La–La pairs at 5.70 Å", "energy_meV_per_magnetic_atom": 10.2}, {"order": "no moments", "energy_meV_per_magnetic_atom": 101}]}, "ground_state": {"method": "r²SCAN", "program": "dft", "energy_above_hull_meV_per_atom": 0}, "notes_on_the_results": {"notes": ["By their coarse meshes of k-points, the list's energies can be several meV off.", "The pairs that O bridges at over 140° are La–O–La at 5.70 Å (180°).", "This is the lowest state found from nine collinear starts. The list's distances and energies, per La, are from rougher runs with fewer k-points, on the structure relaxed from parallel spins. With the two compared states relaxed and with the full k-points, the best other state lies 9.3 meV per La higher. Most of the moment lies outside the spheres of the atoms that count as magnetic, so these energies aren't couplings between those atoms' spins."]}}